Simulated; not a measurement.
{"formula": "Ce4N2Se3", "space_group": "C2/c", "property": "a calculation that gave no result", "of": {"calculation": "harmonic phonons", "settings": {"functional": "r2SCAN", "listed": true}}, "method": {"name": "harmonic phonons, for the crystal as relaxed in r²SCAN", "program": "dft"}, "notes": ["The remaining notes are on the crystal's structure and ground state.", "r²SCAN leaves the 4f electron of trivalent Ce at the Fermi level, which can make an insulator a metal. A partly filled 4f shell has several states in r²SCAN, and a calculation can end in one that is up to 0.1 eV per atom above the lowest.", "r²SCAN can give a metal moments that are too large, or that the real one lacks, and can choose the wrong order."], "caution": "The crystal's structure or ground state is in some doubt; see the notes after the results.", "structure": {"cell": {"a": 13.172, "b": 10.21, "c": 6.511, "beta": 90.3}, "sites": [["Ce", "8f", 0.1257, 0.1815, 0.0285], ["Ce", "8f", 0.1648, 0.4239, 0.5757], ["N", "8f", 0.2056, 0.3749, 0.9168], ["Se", "4e", 0, 0.4021, 0.25], ["Se", "8f", 0.117, 0.1313, 0.5385]], "relaxed_in": "r²SCAN", "starting_structure": "a calculated one from the Materials Project"}, "ground_state": {"method": "r²SCAN", "program": "dft", "energy_above_hull_meV_per_atom": 0, "magnetic_order": "ferromagnetic", "kind_of_order_is_decided_in_this_method": false}, "notes_on_the_results": {"notes": ["It was stopped before it finished.", "The remaining notes are on the crystal's structure and ground state.", "The magnetic order is undecided, since the lowest states are too close to rank with confidence.", "The ground state's bands, in r²SCAN, touch or overlap only slightly, and that functional can close a real gap."]}, "run_times": {"this_calculation": ["r²SCAN single point, with its SCF unconverged, 217 runs (spin-polarised): from 13 min (18 atoms, 128 k-points) to 4.1 h (36 atoms, 64 k-points) on 16 vCPUs, summing to 331 h.", "r²SCAN single point, 2 runs (spin-polarised): 30 min (18 atoms, 128 k-points) and 1.9 h (36 atoms, 64 k-points) on 16 vCPUs (Intel Xeon).", "r²SCAN single point, 10 runs (spin-polarised): from 53 min (18 atoms, 128 k-points) to 2.8 h (36 atoms, 64 k-points) on 32 vCPUs (Intel Xeon), summing to 14 h.", "Together these used 5787 vCPU-hours."]}}